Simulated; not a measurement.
{"formula": "Rh2PdGa2", "space_group": "P4/mbm", "property": "optical response and colour of a metal", "method": {"name": "r²SCAN", "program": "dft", "known_error": "In our tests on 21 metals, its reflectance near 633 nm missed the measured one by 4 percentage points in the median, but by 19 to 28 in copper, TiN and AuAl₂, and in an earlier test by 38 in VN."}, "notes": ["The spectrum is that of independent particles, without local fields or spin–orbit coupling. The free electrons' damping isn't calculated, but taken as 0.1 eV. The transitions between bands are smeared by 0.1 eV, and their lifetimes, which would smooth peaks and dips, are left out.", "A reflectance is a flat surface's at normal incidence, and the colour is that of its mirror reflection in daylight. They and ε are means over polarisations. The film is free-standing and has that mean ε, and the sunlight is AM1.5G. The sphere is far smaller than the wavelength, and a value for a range is a mean over photon energy.", "The lowest plasmon is taken as the first energy at which ε₁ rises through zero with an ε₂ under 2, or under 5 if that zero is sharp. The strongest peak of energy loss can lie far higher. Over 8 eV ε₁ often grazes zero, so the plasmon can be many eV wide, and another zero could have counted. Its energy hasn't been tested against measurement."], "structure": {"cell": {"a": 7.01, "c": 2.917}, "sites": [["Rh", "4g", 0.1494, 0.6494, 0], ["Pd", "2b", 0, 0, 0.5], ["Ga", "4h", 0.3517, 0.8517, 0.5]], "relaxed_in": "r²SCAN", "starting_structure": "a calculated one from the Alexandria database"}, "values": {"unscreened_plasma_energy_of_free_electrons_eV": 4.7, "least_unscreened_plasma_energy_over_polarisations_eV": 4.36, "polarisation_of_plasmon_and_onset": "along c", "lowest_plasmon_eV": 13.32, "interband_onset_eV": null, "reflectance_percent": {"450 nm": 50, "550 nm": 62, "633 nm": 64, "650 nm": 64}, "permittivity_at_633_nm": {"ε1": -9.4, "ε2": 19}, "interband_ε2": {"0.5 eV": 68, "0.75 eV": 63, "1 eV": 42, "1.25 eV": 28, "1.5 eV": 22, "2 eV": 18, "3 eV": 7.5, "5 eV": 6.2}, "plasmonic_quality_−ε1/ε2_at_633_nm": 0.5, "colour_CIELAB": {"L*": 83, "a*": -3, "b*": 10, "C*": 11}, "sunlight_absorbed_by_an_opaque_piece_percent": 35, "daylight_through_a_10_nm_film_percent": 29, "width_of_hyperbolic_range_eV": 0.0, "absorption_of_a_small_sphere_in_water_um2_per_um3": {"400 to 700 nm": 25, "700 to 1350 nm": 4.9}, "mean_interband_ε2_from_800_to_2500_nm": 44}, "ground_state": {"method": "r²SCAN", "program": "dft", "energy_above_hull_meV_per_atom": 78, "magnetic_order": "none"}, "notes_on_the_results": {"notes": ["The free electrons' plasma energy is 4.70 eV (4.4 across c and 5.3 along c). The plasmon is given for light polarised along c, where the crystal conducts best. That polarisation's ε₁ first rises through zero at 3.20 eV, but with an ε₂ of 4.7 that is too damped to count as a plasmon. With such a loss a zero counts only if its width is under a fifth of its energy, and this one's width is 1.57 eV. The lowest zero that is sharp, or has little loss, is the plasmon at 13.32 eV.", "For light polarised along c, the ε₂ of the transitions between bands is already over 1 at 0.3 eV, the lowest energy that is looked at, so no onset is given. A clear window, in which it stays under 1 just above the plasmon, is looked for only where the plasmon lies under 5 eV.", "At 633 nm, depending on the polarisation, it reflects 66% across c and 59% along c, a contrast of 7 points.", "The absorption of a small sphere of it in water has no strong, clear peak between 0.5 and 5 eV. The sphere's plasmon needs ε₁ near −3.5 and a small ε₂.", "From 3.21 eV to 3.94 eV, ε₁ is negative for one polarisation and positive for another. But to count as hyperbolic it has to be larger in size than ε₂ in both, and no such range is 0.05 eV wide. Within that stretch it comes nearest at 3.37 eV, where ε is −1.7 + 6.8i across c and 1.1 + 4.2i along c."]}, "run_times": {"this_property": ["r²SCAN single point with independent-particle optics (10 atoms, 400 k-points, 200-point k-mesh for the optics, 156 bands, k·p interpolation between the k-points): 81 s on 4 vCPUs (AMD EPYC)."]}}